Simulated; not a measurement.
{"formula": "Ba2Nb2O7", "space_group": "Cmc2_1", "property": "barrier to an ion's migration", "of": {"ion": "Ba", "charge": 2, "mechanism": "vacancy", "path": "the easiest"}, "method": {"name": "HSE06 in a supercell, on paths from nudged elastic bands in the learned potential PET-MAD", "program": "The DFT code, with UPET 0.3.1 and ASE 3.30 for the paths", "known_error": "In our tests on 21 barriers of charged defects in insulators, nearly all of them vacancies, HSE06 missed the measured one by 0.16 eV on average and was too low in 17, where r²SCAN missed by 0.13 eV."}, "notes": ["The barrier is the least energy, above the lowest form of one isolated vacancy, at which the hops that were found join into an endless path. The energy to make the vacancy, its binding to other defects, and zero-point motion are left out.", "The supercell has 88 atoms and repeats every 10.0 Å, with the crystal's lattice held. The vacancy is made by removing Ba²⁺, against a uniform background charge, so no polaron goes with it. The lattice is r²SCAN's, and HSE06's own could give another barrier. The potential has no notion of charge, so its own energies may be those of another charge.", "The potential's own figures come from structures that the learned potential PET-MAD relaxed and DFT didn't. The potential was trained on r²SCAN, and has no notion of charge.", "HSE06 samples the supercell's whole zone with one special k-point.", "Within one search, any second potential only recalculates the energies, with no atom moved, and its figures aren't given here.", "An element's sites are numbered in the order in which the structure lists them.", "The search follows a limited number of forms and hops, and can miss a lower path.", "Fixed settings of the search for hops, unless a run says otherwise: BFGS relaxes the defect's forms to 0.015 eV/Å or for 150 steps, whichever comes first. Each hop is first relaxed halfway along, in up to 5 of the roomiest ways past the atoms in between. Only hops that may bear on a barrier, and a few more, get a band, by one of those ways. Another way gets one only if its middle lies below that band's top, so a lower way can be missed. A band starts with 5 to 9 images between its ends, and has springs of 1 eV/Å² and the improved tangent. FIRE moves it to 0.3 eV/Å or for 25 steps, and then, with its top image climbing and looser limits for the others, to 0.04 eV/Å or for 80 steps. A band that passes a resting place is split there. A top image that hasn't settled is then moved on its own, by BFGS. A hop is given up if its ends relax to other places, if over 0.12 eV/Å is left on its top image, or if an atom jumps over 2.2 Å between images. In a larger cell BFGS relaxes each form and saddle to 0.01 eV/Å or for 110 steps, with a saddle kept from moving along its unstable mode, or along its band if none is found. It counts as lost there if its fastest atom's distance to one of its 4 nearest neighbours changes by over 0.3 Å. Any band still running 120 minutes into the search is stopped, and so is any relaxation at 180 minutes.", "Fixed settings of the denser bands in PET-MAD: up to 12 hops that still have no saddle, and may decide the easiest path or the barrier that was asked for, get such bands from two starts, and keep the lower. Those have 7 to 35 images between their ends, whatever number the run has set, and springs of 5 eV/Å². FIRE moves them whole for up to 250 steps, and only then do their top images climb, by BFGS. They are given up 220 minutes into the search, and in this potential the search's other two limits on time are 180 minutes longer than usual.", "Fixed settings of DFT's correction of a hop: it takes up to 10 quasi-Newton steps, which start from the potential's force constants and move no atom over 0.2 Å. They end once the next is predicted to change the energy by under 0.02 eV, or 0.06 after the last that is allowed, and that change is added. A saddle whose first forces reach 0.15 eV/Å (rms) is also tested by a step off it, if any step is left. HSE06 takes its own such steps after the semilocal functional's, from that one's geometry and force constants wherever it has settled the cell.", "The remaining notes are on the crystal's structure and ground state.", "In a wide-gap oxide of Ti, V, Nb, Ta, Mo or W, the gap in r²SCAN is typically 0 to 15% below the measured edge of absorption, by our tests."], "caution": "Some of these results are doubtful; see the notes after them.", "structure": {"cell": {"a": 4.018, "b": 27.277, "c": 6.019}, "sites": [["Ba", "4a", 0, 0.0514, 0], ["Ba", "4a", 0, 0.2008, 0.4276], ["Nb", "4a", 0, 0.3364, 0.451], ["Nb", "4a", 0, 0.4389, 0.9934], ["O", "4a", 0, 0.0531, 0.5242], ["O", "4a", 0, 0.1527, 0.9833], ["O", "4a", 0, 0.2873, 0.6632], ["O", "4a", 0, 0.2968, 0.2116], ["O", "4a", 0, 0.3906, 0.7828], ["O", "4a", 0, 0.403, 0.2788], ["O", "4a", 0, 0.4941, 0.7899]], "relaxed_in": "r²SCAN", "starting_structure": "a guess, made by putting other elements into another crystal's structure, and relaxing or resizing it with learned potentials"}, "values": {"barrier_eV": 1.25, "path_crosses_the_crystal": "along c", "hops_calculated_in_DFT": [{"between": "Ba1 and Ba1", "length_Å": 4.11, "direction": "in the bc plane", "saddle_above_the_lowest_form_eV": 1.25}], "neighbours_of_the_moving_ion": {"at_the_limiting_saddle": "6 O at 2.62 to 2.81 Å, 2 more O at 3.18 to 3.30 Å and 4 Nb at 3.41 to 3.59 Å", "nearest_other_atom_there": "O at 3.59 Å", "nearest_O_there_had_they_not_moved": "1.79 to 3.08 Å", "nearest_O_when_it_is_on_its_lattice_site": "12 at 2.71 to 3.16 Å"}, "by_the_learned_potential_alone": {"barrier_without_size_correction_eV": null, "energies_along_the_limiting_hop_without_size_correction_eV": [0.01, 0.48, 1.13, 1.47, 1.59, 1.34, 1.26, 0.53, 0.0], "limiting_hop_bows_by_Å": 0.2}}, "ground_state": {"method": "r²SCAN", "program": "dft", "energy_above_hull_meV_per_atom": 10, "magnetic_order": "none"}, "notes_on_the_results": {"notes": ["As the potential relaxes it in this supercell, without DFT, the vacancy is lowest at Ba1. It is 0.50 eV higher at Ba2.", "The barrier isn't corrected for the strain between the defect and its periodic copies, which is often worth 0.1 eV. The potential's correction, from a cell of 264 atoms (16.1 Å), wasn't applied, since its energies shift there against each other by up to 0.55 eV, which is more than strain would explain, so the cell's size may matter more than usual. With the larger cell's energies, the potential's own barrier would go from 1.59 to 2.13 eV. No elastic band was run there, and its forms and saddles were only relaxed again, so one of them may have turned into another.", "For comparison, r²SCAN by the DFT code puts the limiting saddle 1.78 eV above the same form of the vacancy, in the same supercell, where HSE06 has 1.25.", "On the vacancy as r²SCAN had relaxed it, HSE06 found forces of 0.34 eV/Å (rms), and took 1 step, which moved atoms by up to 0.09 Å. On the saddle as r²SCAN had relaxed it, HSE06 found forces of 0.33 eV/Å (rms), and took 1 step, which moved atoms by up to 0.11 Å.", "Of 10 candidate hops, the potential has a finished band for 6. The search dropped 2 of the 10 beforehand, for lying over about 5 eV halfway or for sliding to another resting place. With no correction for the cell's size, it has the limiting hop's top at 1.59 eV. The lowest hops that this calculation left to the potential are one from Ba1 to Ba2, of 4.82 Å in the bc plane, with its top at 2.47 eV; one from Ba2 to Ba2, of 4.02 Å along a, at 2.66 eV; one from Ba2 to Ba2, of 4.51 Å, at 3.11 eV. Those with no finished band include one from Ba1 to Ba1, of 6.02 Å along c, whose roughly relaxed middle lies at 4.61 eV.", "HSE06's barrier was sought only for the easiest path. In the semilocal functional, the easiest path takes 1.78 eV, and joining hops into one network in all three directions takes 3.24 eV, by a calculation that rests partly on structures which only the potential relaxed.", "The potential's own barrier has no value, since the top of a hop that may decide the barrier changes from 1.59 to 2.13 eV between supercells of 88 and 264 atoms. Taken as they stand, its energies give 1.59 eV in this supercell."]}, "run_times": {"this_property": ["HSE06 single point, 6 runs: from 16 s (22 atoms, 15 k-points) to 3.1 min (87 atoms, 1 k-point, charged cell) on 16 vCPUs, summing to 8.1 min.", "r²SCAN single point, 6 runs: from 16 s (22 atoms, 15 k-points) to 47 s (87 atoms, 1 k-point, charged cell) on 4 vCPUs (Intel Xeon), summing to 4.1 min.", "The learned potential PET-MAD, relaxations and nudged elastic bands for a vacancy's hops, then single points of the smaller cell in PET-OMat (87 atoms, at least 6 paths, minima and saddles relaxed again with 263 atoms): 34 min on 16 vCPUs (AMD EPYC).", "The learned potential PET-MAD, finite-difference Hessian to precondition DFT's steps, 2 runs (87 atoms): 73 to 87 s each on 4 vCPUs (Intel Xeon).", "Together these used 12 vCPU-hours."]}}